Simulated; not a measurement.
{"formula": "SrMnIrAs2", "space_group": "I-4m2", "property": "band gap", "method": {"name": "HSE06, without phonons or spin–orbit coupling", "program": "dft", "known_error": "In our tests HSE06 closed several narrow gaps, of up to 0.3 eV, and an optical one of 0.75 eV. A zero can also be false where the real crystal has a lower symmetry."}, "notes": ["The run keeps the crystal's symmetry, so it could miss a gap that needs orbitals or charges to order.", "The remaining notes are on the crystal's structure and ground state.", "r²SCAN can give a metal moments that are too large, or that the real one lacks, and can choose the wrong order."], "caution": "The crystal's structure or ground state is in some doubt; see the notes after the results.", "structure": {"cell": {"a": 4.012, "c": 12.526}, "sites": [["Sr", "2a", 0, 0, 0], ["Mn", "2c", 0, 0.5, 0.25], ["Ir", "2d", 0, 0.5, 0.75], ["As", "4e", 0, 0, 0.368]], "relaxed_in": "r²SCAN", "starting_structure": "a calculated one from the Open Quantum Materials Database"}, "values": {"band_gap_eV": 0.0}, "ground_state": {"method": "r²SCAN", "program": "dft", "energy_above_hull_meV_per_atom": 98, "band_gap_eV": 0.0, "band_gap_with_spin_orbit_eV": 0.0, "magnetic_order": "antiferromagnetic"}, "notes_on_the_results": {"notes": ["The remaining notes are on the crystal's structure and ground state.", "In its magnetic order, a distortion shifts atoms by up to 0.02 Å, which is averaged out in the structure that is given."]}, "run_times": {"this_property": ["HSE06 single point with band energies (10 atoms, 80 k-points, bands at 9 k-points, spin-polarised): 73 s on 16 vCPUs (AMD EPYC).", "HSE06 single point (10 atoms, 80 k-points, spin-polarised): 38 s on 16 vCPUs (AMD EPYC).", "Together these used 30 vCPU-minutes."]}}